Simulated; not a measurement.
{"formula": "Na4(SeO4)2·3H2O", "space_group": "Fdd2", "property": "refractive index and optical absorption", "method": {"name": "r²SCAN by independent particles, moved to HSE06's gap, without excitons, local fields, phonons or spin–orbit coupling", "program": "dft", "known_error": "In our tests on 54 crystals with direct gaps over 1.2 eV, it missed the refractive index measured below the gap by 3% on average, while Abbe numbers were about a quarter too high, and absorption near the edge was often only half the measured."}, "notes": ["The remaining notes are on the crystal's structure and ground state.", "The gap in r²SCAN is typically 20 to 30% too narrow, by our tests."], "structure": {"cell": {"a": 8.61, "b": 35.125, "c": 6.745}, "sites": [["Na", "16b", 0.043, 0.2465, 0], ["Na", "16b", 0.0936, 0.3451, 0.8045], ["H", "16b", 0.0242, 0.0213, 0.4328], ["H", "16b", 0.0607, 0.1648, 0.7311], ["H", "16b", 0.0717, 0.1352, 0.8985], ["Se", "16b", 0.0109, 0.0619, 0.0634], ["O", "8a", 0, 0, 0.5228], ["O", "16b", 0.061, 0.3948, 0.5605], ["O", "16b", 0.1044, 0.0537, 0.2734], ["O", "16b", 0.1156, 0.2181, 0.2917], ["O", "16b", 0.1172, 0.3972, 0.0436], ["O", "16b", 0.1127, 0.3067, 0.1309]], "relaxed_in": "r²SCAN", "starting_structure": "a measured one from the Crystallography Open Database"}, "values": {"refractive_index_at_long_wavelengths": 1.56, "electronic_permittivity": 2.44, "refractive_index_at_589_nm": 1.58, "refractive_index_at_589_nm_by_polarisation": {"along a": 1.58, "along b": 1.58, "along c": 1.57}, "birefringence_at_long_wavelengths": 0.011, "birefringence_at_589_nm": 0.012, "abbe_number": 59, "onset_of_direct_absorption_at_1_per_μm_eV": 6.49, "onset_above_band_gap_eV": 0.55, "onset_of_direct_absorption_at_10_per_μm_eV": 7.07, "direct_absorption_at_589_nm_per_μm": 0, "efficiency_of_an_ideal_solar_cell_0.5_μm_thick_by_direct_absorption_percent": 0.0}, "ground_state": {"method": "r²SCAN", "program": "dft", "energy_above_hull_meV_per_atom": 0, "magnetic_order": "none"}, "notes_on_the_results": {"notes": ["Every transition is moved up by 1.28 eV, which makes the least direct gap 5.95 eV, as in HSE06. That is also its band gap, to within 0.02 eV.", "The transition across r²SCAN's least direct gap, at Γ, is weak: its Kane energy 2|p|²/m is 0.03 eV, as a mean over polarisations (0.06 along a, 0.00 along b and 0.02 along c). That is summed over the 2 transitions within about 0.03 eV of the lowest. The first transition at that point whose mean Kane energy is 1 eV or more lies 0.83 eV higher.", "Direct absorption that is under 1 per μm, but can still matter in a thick piece, begins at the least direct gap of 5.95 eV.", "Some polarisation reaches 1 per μm at 6.41 eV, and at 6.62 eV all of them do, a spread of 0.21 eV. By axis, it is first reached at 6.48 eV along a, 6.41 eV along b and 6.62 eV along c.", "Up to 13 eV, the mean ε₂, smoothed by 0.1 eV, has peaks of 1.9 at 8.4 eV, 2.9 at 10.6 eV and 3.0 at 11.9 eV.", "The onsets share the error of HSE06's gap. In our tests on crystals other than halides to which it gave 4 to 6 eV, HSE06 missed 14 measured band gaps by 0.4 eV on average, nearly always too narrow, and 28 edges of absorption by as much, either way."]}, "run_times": {"this_property": ["HSE06 single point with band energies (46 atoms, 15 k-points, bands at 6 k-points): 72 s on 16 vCPUs (AMD EPYC).", "r²SCAN single point with independent-particle optics (46 atoms, 35 k-points, 259 bands, k·p interpolation between the k-points): 59 s on 16 vCPUs (AMD EPYC).", "r²SCAN single point with independent-particle optics (46 atoms, 35 k-points, 1 k-point for the optics, 78 empty bands): 30 s on 16 vCPUs (AMD EPYC).", "Together these used 43 vCPU-minutes."]}}